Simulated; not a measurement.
{"formula": "Ca2MgSi2O7", "space_group": "P2_1/c", "property": "electronic permittivity and Born charges", "method": {"name": "HSE06 perturbation theory, with the ions held, on the structure from r²SCAN", "program": "dft", "known_error": "In our tests of HSE06 on 19 crystals without moments, the electronic permittivity was typically 2% from the measured one, and at worst 35% too low."}, "notes": ["The indices and the reflectance, at normal incidence, hold well below the gap and above the vibrations, and the polarisability is by Clausius and Mossotti's relation. A single permittivity is a mean over directions, and the single index and the reflectance follow from the mean electronic permittivity. The principal indices are listed lowest first, and the birefringence is their spread.", "Tensors have x along a and y in the plane of a and b, and a Born tensor is that of the atom at its site's listed position, with a row for each direction of the field. An element's sites are numbered in the structure's order.", "The structure's stability wasn't tested in HSE06.", "The remaining notes are on the crystal's structure and ground state.", "The gap in r²SCAN is typically 20 to 30% too narrow, by our tests."], "values": {"electronic_permittivity": 2.73, "refractive_index": 1.65, "principal_refractive_indices": [1.643, 1.653, 1.657], "birefringence": 0.014, "reflectance_below_the_gap": 0.06, "electronic_polarisability_Å3_per_formula_unit": 12.9, "electronic_permittivity_tensor": [[2.7, 0, -0.01], [0, 2.75, 0], [-0.01, 0, 2.73]], "born_charges_e": [{"site": "Ca1", "mean": 2.41, "tensor": [[2.41, -0.15, 0.04], [-0.14, 2.33, -0.03], [-0.07, 0.01, 2.5]]}, {"site": "Ca2", "mean": 2.42, "tensor": [[2.37, 0.24, -0.14], [0.24, 2.4, 0], [-0.02, 0.07, 2.49]]}, {"site": "Mg", "mean": 1.97, "tensor": [[1.98, -0.05, 0.17], [-0.02, 2.15, 0], [0.17, 0.04, 1.79]]}, {"site": "Si1", "mean": 2.99, "tensor": [[2.85, -0.06, 0.03], [-0.16, 3.07, -0.01], [0.06, -0.05, 3.05]]}, {"site": "Si2", "mean": 2.88, "tensor": [[2.82, -0.21, -0.11], [0, 2.94, 0.02], [-0.1, 0.04, 2.88]]}, {"site": "O1", "mean": -1.79, "tensor": [[-1.7, 0.06, -0.23], [0.03, -1.8, 0.35], [-0.19, 0.38, -1.87]]}, {"site": "O2", "mean": -1.88, "tensor": [[-1.92, 0.02, 0.34], [0.05, -1.68, 0.02], [0.32, 0.07, -2.06]]}, {"site": "O3", "mean": -1.78, "tensor": [[-1.45, -0.22, -0.02], [-0.26, -2.12, 0.22], [-0.02, 0.21, -1.76]]}, {"site": "O4", "mean": -1.81, "tensor": [[-1.59, -0.07, -0.1], [-0.1, -1.88, -0.26], [-0.08, -0.21, -1.97]]}, {"site": "O5", "mean": -1.82, "tensor": [[-1.94, -0.48, -0.17], [-0.44, -2.14, -0.4], [-0.16, -0.36, -1.39]]}, {"site": "O6", "mean": -1.79, "tensor": [[-1.73, 0.16, 0.29], [0.09, -1.57, 0.07], [0.31, 0.04, -2.06]]}, {"site": "O7", "mean": -1.79, "tensor": [[-2.09, -0.05, -0.11], [-0.07, -1.69, -0.06], [-0.2, -0.09, -1.61]]}]}, "measured": ["Measured on Ca2MgSi2O7 (akermanite, P-421m): refractive index 1.633 (single crystal, at 589 nm, single listed index).", "Measured on Ca2MgSi2O7 (akermanite, P-421m): refractive index 1.633 (at 589 nm).", "Measured on Ca2MgSi2O7 (akermanite, P-421m): refractive index 1.65 (at 589 nm, single value).", "Measured on Ca2MgSi2O7 (akermanite, P-421m): size of the birefringence 0.007 (at 589 nm).", "Measured on Ca2MgSi2O7 (åkermanite, P-421m): size of the birefringence 0.008 (at 589 nm, approximate value)."], "structure": {"cell": {"a": 9.122, "b": 7.71, "c": 9.826, "beta": 121.43}, "sites": [["Ca", "4e", 0.0702, 0.2175, 0.026], ["Ca", "4e", 0.4187, 0.5536, 0.6987], ["Mg", "4e", 0.2155, 0.6052, 0.8882], ["Si", "4e", 0.1607, 0.541, 0.2878], ["Si", "4e", 0.3864, 0.2295, 0.4181], ["O", "4e", 0.0045, 0.0619, 0.6404], ["O", "4e", 0.1426, 0.5512, 0.4442], ["O", "4e", 0.179, 0.7287, 0.2243], ["O", "4e", 0.2503, 0.095, 0.2837], ["O", "4e", 0.3404, 0.0705, 0.8408], ["O", "4e", 0.3745, 0.2266, 0.5759], ["O", "4e", 0.432, 0.6856, 0.0671]], "relaxed_in": "r²SCAN", "starting_structure": "a calculated one from the Materials Project"}, "ground_state": {"method": "r²SCAN", "program": "dft", "energy_above_hull_meV_per_atom": 20, "magnetic_order": "none"}, "run_times": {"this_property": ["HSE06 single point (48 atoms, 6 k-points): 22 s on 16 vCPUs (AMD EPYC).", "HSE06 DFPT permittivity and Born charges with their ground state (48 atoms, 6 k-points, further k-points of its own for the field's response): 3.2 min on 32 vCPUs (Intel Xeon).", "Together these used 1.8 vCPU-hours."]}}